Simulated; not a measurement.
{"formula": "EuRu2As2", "space_group": "I4/mmm", "property": "shifts of the vibrations at Γ with pressure", "method": {"name": "harmonic modes at Γ, from force constants by displacements in r²SCAN, in cells with 2% less and more volume, with the shape and atoms relaxed, in the same magnetic order", "program": "The DFT code, with our own scripts for the modes and their slopes", "known_error": "In our only test on a metal, Sb, the slope was nearly twice the measured one, while in 14 insulators without moments, half of 62 measured slopes, all under 10 cm⁻¹ per GPa, were met within 0.4."}, "notes": ["A Grüneisen parameter is −d ln ν/d ln V, and a slope is that times the frequency over the bulk modulus, both at zero pressure and 0 K.", "In our tests, two codes' Grüneisen parameters differed by up to 0.15 for lines above 170 cm⁻¹, and mostly by up to 0.4 for those from 90 to 150, and none under 90 was compared. For a line near 90 cm⁻¹ that pressure softens fast, they were −5.9 and −4.4.", "In our tests on 20 non-magnetic metals in r²SCAN, 1.5 times the k-points along each axis changed the highest line's Grüneisen parameter by 3% or less in 18, and by 10 and 14% in the other two.", "The k-points can move a metal's low modes far: in our tests a denser mesh raised one by half in one metal, and made a large imaginary one real in another.", "The remaining notes are on the crystal's structure and ground state.", "r²SCAN puts Eu's filled 4f levels too high, which narrows the gap of a compound of divalent Eu or closes it, and its volume can be 5% too small.", "r²SCAN can choose the wrong magnetic order in a metal."], "caution": "Some of these results are doubtful; see the notes after them.", "structure": {"cell": {"a": 4.172, "c": 10.804}, "sites": [["Eu", "2a", 0, 0, 0], ["Ru", "4d", 0, 0.5, 0.25], ["As", "4e", 0, 0, 0.3627]], "relaxed_in": "r²SCAN", "starting_structure": "a calculated one from the Materials Project"}, "values": {"highest_mode_slope_cm-1_per_GPa": 2.0, "highest_mode_gruneisen_parameter": 0.46, "least_gruneisen_parameter_of_modes_from_50_cm-1": -0.5, "modes": [{"frequency_cm-1": 83, "symmetry": "Eu", "allowed_in": "infrared", "gruneisen_parameter": 4.4, "slope_cm-1_per_GPa": 5.7, "kinetic_energy_and_motion": "Eu 70%, Ru 20%"}, {"frequency_cm-1": 101, "symmetry": "A2u", "allowed_in": "infrared", "gruneisen_parameter": 3.6, "slope_cm-1_per_GPa": 5.7, "kinetic_energy_and_motion": "Eu 70%, Ru 16%"}, {"frequency_cm-1": 148, "symmetry": "B1g", "allowed_in": "Raman", "gruneisen_parameter": -0.5, "slope_cm-1_per_GPa": -1.1, "kinetic_energy_and_motion": "Ru 100%"}, {"frequency_cm-1": 149, "symmetry": "Eg", "allowed_in": "Raman", "gruneisen_parameter": 0.8, "slope_cm-1_per_GPa": 1.9, "kinetic_energy_and_motion": "As 63%, Ru 37%"}, {"frequency_cm-1": 238, "symmetry": "A2u", "allowed_in": "infrared", "gruneisen_parameter": 0.07, "slope_cm-1_per_GPa": 0.2, "kinetic_energy_and_motion": "As 56%, Ru 44%; stretches Ru–As"}, {"frequency_cm-1": 240, "symmetry": "A1g", "allowed_in": "Raman", "gruneisen_parameter": 0.65, "slope_cm-1_per_GPa": 2.5, "kinetic_energy_and_motion": "As 100%"}, {"frequency_cm-1": 249, "symmetry": "Eu", "allowed_in": "infrared", "gruneisen_parameter": 0.38, "slope_cm-1_per_GPa": 1.5, "kinetic_energy_and_motion": "As 60%, Ru 40%; stretches Ru–As"}, {"frequency_cm-1": 278, "symmetry": "Eg", "allowed_in": "Raman", "gruneisen_parameter": 0.46, "slope_cm-1_per_GPa": 2.0, "kinetic_energy_and_motion": "Ru 63%, As 37%; stretches Ru–As"}], "bulk_modulus_GPa": 63, "percent_change_of_axes_for_1_percent_of_volume": {"a": 0.04, "c": 0.92}}, "ground_state": {"method": "r²SCAN", "program": "dft", "energy_above_hull_meV_per_atom": 0, "magnetic_order": "ferromagnetic"}, "notes_on_the_results": {"notes": ["If it's really a metal, free electrons largely hide the infrared lines.", "A separate calculation of its harmonic spectrum, by frozen waves, found no imaginary mode at its own wavevectors."]}, "run_times": {"this_property": ["r²SCAN relaxation in a fixed cell, 5 runs (5 atoms, 972 k-points, spin-polarised): from 10 s (2 steps) to 16 s (3 steps) on 16 vCPUs (AMD EPYC), summing to 65 s.", "r²SCAN finite-difference Γ-point phonons with their ground state, 3 runs (5 atoms, 972 k-points, spin-polarised): 2.6 to 4.0 min each on 16 vCPUs (Intel Xeon), summing to 10 min.", "Together these used 3.0 vCPU-hours."]}}